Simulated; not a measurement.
{"formula": "GeSb4Se7", "space_group": "P-3m1", "property": "dielectric response", "method": {"name": "r²SCAN perturbation theory for the field, and r²SCAN+rVV10 finite displacements for the vibrations, at 0 K", "program": "dft", "known_error": "In our tests against measurements, in r²SCAN, electronic permittivities were typically 5% off (81 crystals)."}, "notes": ["The remaining notes are on the crystal's structure and ground state.", "The ground state's two gaps alone don't show whether spin–orbit coupling has inverted the bands."], "caution": "Some of these results are doubtful; see the notes after them.", "values": {"static_permittivity": null, "electronic_permittivity": null, "ionic_permittivity": null, "refractive_index": null, "principal_refractive_indices": null, "birefringence": null, "reflectance_below_the_gap": null, "electronic_polarisability_Å3_per_formula_unit": null, "static_permittivity_tensor": null, "electronic_permittivity_tensor": null, "born_charges_e": null, "infrared_active_frequencies_cm-1": null, "permittivity_that_each_adds": null, "other_optical_frequencies_cm-1": null, "highest_polar_longitudinal_frequency_cm-1": null}, "structure": {"cell": {"a": 4.018, "c": 22.581}, "sites": [["Ge", "1a", 0, 0, 0], ["Sb", "2d", "1/3", "2/3", 0.1544], ["Sb", "2d", "1/3", "2/3", 0.4166], ["Se", "1b", 0, 0, 0.5], ["Se", "2c", 0, 0, 0.2227], ["Se", "2d", "1/3", "2/3", 0.652], ["Se", "2d", "1/3", "2/3", 0.9298]], "relaxed_in": "r²SCAN+rVV10", "starting_structure": "a calculated one from the Alexandria database"}, "ground_state": {"method": "r²SCAN+rVV10", "program": "dft", "energy_above_hull_meV_per_atom": 25, "magnetic_order": "none"}, "notes_on_the_results": {"notes": ["The numbers that follow are only as calculated, and are too unsure to count as results. In r²SCAN+rVV10 the least direct gap is only 0.23 eV, which is too small for us to rely on the response to a field. The response to a field didn't converge with the k-points. The DFT code puts the error of ε∞ at 4.8.", "Electronic permittivity ε∞, with the ions held: 28.45 in the plane of a and b and 16.53 along c, with a mean of 24.48. Well below the gap and above the vibrations, the mean gives a refractive index of 4.948, and the birefringence is 1.268, with the lower index for a field along c.", "Born charges in e, as means over directions, with their range over an element's sites: Ge +5.39, Sb +5.88 to +6.19, Se −4.94 to −3.59.", "The static permittivity is too unsure to count as a result. A polar vibration, at 7i cm⁻¹, is too near zero to tell whether the crystal would distort, since for such a vibration a real frequency under 20 cm⁻¹ can't be told from an imaginary one. From the electrons and the real vibrations alone, the static permittivity would be 584 in the plane of a and b and 21.1 along c, with a mean of 396.", "Optical vibrations at Γ, without the longitudinal shift, run from 7i to 212 cm⁻¹, and number 33. The lowest optical vibration's kinetic energy is 48% Sb, 32% Ge and 19% Se, and the highest one's 50% Se and 50% Sb. With the field that a long polar wave brings, the polar vibrations reach 205 cm⁻¹ at most, so the highest frequency is still the 212 of one that isn't polar.", "By site, the lowest vibration's kinetic energy is 34% Sb1, 32% Ge, 14% Sb2 and 12% Se3.", "Spin–orbit coupling may invert the bands, and these values, which leave it out, could then be far off.", "The remaining notes are on the crystal's structure and ground state.", "In r²SCAN+rVV10, a gap as narrow as this crystal's is often half the real one, or less."]}, "run_times": {"this_property": ["r²SCAN+rVV10 finite-difference Γ-point phonons with their ground state, 2 runs (12 atoms): 6.9 min (162 k-points) and 8.0 min (576 k-points) on 16 vCPUs (AMD EPYC).", "r²SCAN DFPT permittivity and Born charges with their ground state, 2 runs (12 atoms): 6.8 min (162 k-points, 200-point k-mesh for the field's response in a reduced basis) and 15 min (576 k-points, 1,152-point k-mesh for the field's response in a reduced basis) on 16 vCPUs (AMD EPYC).", "Together these used 9.8 vCPU-hours."]}}